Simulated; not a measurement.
{"formula": "YAu2Al4Si", "space_group": "P4/nmm", "property": "electric field gradients and quadrupole couplings", "method": {"name": "r²SCAN", "program": "dft", "known_error": "These runs use's own PAW data, which differ from the ground state's."}, "notes": ["The gradients are for atoms at rest. Vzz is the tensor's principal value of largest size. A coupling is the size of eQVzz/h, for the isotope's tabulated quadrupole moment Q (Stone, IAEA, INDC(NDS)-0833, 2021). A site's number counts its element's sites in the structure's order.", "Spin–orbit coupling is left out, which can move the gradients at and beside Au. In our tests it moved some heavy elements' by next to nothing, and Bi's in Bi₂Se₃ by over half."], "caution": "Some of these results are doubtful; see the notes after them.", "values": {"sites": {"Y": {"Vzz_1e21_V_per_m2": 5.2, "asymmetry": 0.0}, "Au1": {"Vzz_1e21_V_per_m2": 6.11, "asymmetry": 0.0, "Vzz_axis": "along c", "isotope": "197Au", "quadrupole_coupling_size_MHz": 80.8, "highest_NQR_line_MHz": 40.4}, "Au2": {"Vzz_1e21_V_per_m2": -0.58, "asymmetry": 0.0, "Vzz_axis": "along c (towards a neighbouring Si)", "isotope": "197Au", "quadrupole_coupling_size_MHz": 7.72, "highest_NQR_line_MHz": 3.86}, "Al": {"Vzz_1e21_V_per_m2": 1.28, "asymmetry": 0.38, "isotope": "27Al", "quadrupole_coupling_size_MHz": 4.55, "highest_NQR_line_MHz": 1.33}, "Si": {"Vzz_1e21_V_per_m2": -0.93, "asymmetry": 0.0}}}, "structure": {"origin_choice": 2, "cell": {"a": 5.932, "c": 8.375}, "sites": [["Y", "2a", 0.75, 0.25, 0], ["Au", "2b", 0.75, 0.25, 0.5], ["Au", "2c", 0.25, 0.25, 0.1463], ["Al", "8j", 0.0009, 0.0009, 0.6805], ["Si", "2c", 0.25, 0.25, 0.8572]], "relaxed_in": "r²SCAN", "starting_structure": "a guess, made by putting other elements into another crystal's structure, and relaxing or resizing it with learned potentials"}, "ground_state": {"method": "r²SCAN", "program": "dft", "energy_above_hull_meV_per_atom": 0, "magnetic_order": "none"}, "notes_on_the_results": {"notes": ["By Löwdin's projections in the DFT code, Au1's d orbitals hold 9.49 electrons, and dxy + dx²−y² − (dxz + dyz)/2 − dz² is 0.00, with z along the axis of Vzz; Au2's d orbitals hold 9.51 electrons, and dxy + dx²−y² − (dxz + dyz)/2 − dz² is +0.02, with z along the axis of Vzz. These counts move charge from anions to cations, so they compare only between sites with like neighbours, and to about 0.03 electron. A positive imbalance makes Vzz more positive, but uneven p orbitals, which aren't counted, often outweigh it.", "The gradient at Au1 and Au2 is less sure than the known error says. Those of linear gold(I) were 11 to 38% too small, and those of square-planar gold(III) up to 1.9 mm/s off, most of all where the measured one is near zero.", "At Y, Al and Si, a coarser mesh of k-points may change the gradient by up to a quarter, or by 0.04 × 10²¹ V/m² where it is small."]}, "run_times": {"this_property": ["r²SCAN single point with electric field gradients (16 atoms, 640 k-points): 26 s on 4 vCPUs (Intel Xeon).", "r²SCAN single point with electric field gradients on a coarser k-mesh as a check (16 atoms, 294 k-points): 40 s on 4 vCPUs (Intel Xeon).", "r²SCAN single point (16 atoms, 294 k-points): 29 s on 4 vCPUs (AMD EPYC).", "Together these used 6.3 vCPU-minutes."]}}